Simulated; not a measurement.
{"formula": "Na3Tl4AgI8", "space_group": "R-3m", "property": "orbital make-up of the electronic states", "method": {"name": "r²SCAN+rVV10, with Löwdin's projections of the states", "program": "our DFT code", "known_error": "In our tests on 61 crystals, our DFT code and VASP agreed within 0.05 eV on a centre and 1 point on a share nine times in ten, but another choice of orbitals often changes a share by 10 to 60% of itself, and typically moves a centre by 0.1 eV, or by 0.3 for an early metal's d and 0.7 for a metal's p."}, "notes": ["Our DFT code projects the states on free atoms' orbitals, made orthogonal by Löwdin's method, and our own script averages over energy, so counts and shares are approximate.", "A shell's centre is the mean energy of the middle 80% of its filled states, over all its element's atoms, and its marks are the means around their 10% and 90% points. Its count includes its share of the bonds, so a formally empty shell has one too.", "Energies are from the valence-band top, and states are counted down to −12 eV, or −17 for Tl 6s, Tl 6p and I 5p. A shell may have gaps between its marks, so its centre is a mean and needn't be a level. Weight in a distant band can pull a mark far out, and the centre too.", "The shares of the highest filled and the lowest empty state are means over any states that are degenerate with them. Those within 0.3 eV can differ, since a flatter band nearby can outweigh that state.", "The rest of the states lies in shells that aren't named, such as most elements' outer s, or in no orbital, as between the atoms. At the lowest empty state it is so large that the named shells are a poor description. Most metals' empty p shells aren't projected on, so their neighbours' counts and shares take in part of that weight.", "These states are calculated without spin–orbit coupling, which would split I 5p and Tl 6p.", "The remaining notes are on the crystal's structure and ground state.", "r²SCAN+rVV10 puts Cu's and Ag's filled d levels too high, so such a compound's gap is typically 1 to 2 eV too narrow, and can close.", "With spin–orbit coupling a gap in r²SCAN+rVV10 is usually too narrow, so it needn't be nearer the real one than the gap without."], "structure": {"cell": {"a": 9.197, "c": 23.811}, "sites": [["Na", "9d", 0.5, 0, 0.5], ["Tl", "3a", 0, 0, 0], ["Tl", "9e", 0.5, 0, 0], ["Ag", "3b", 0, 0, 0.5], ["I", "6c", 0, 0, 0.2407], ["I", "18h", 0.1627, 0.8373, 0.5725]], "relaxed_in": "r²SCAN+rVV10", "starting_structure": "a calculated one from the Alexandria database"}, "values": {"filled_shells": {"Tl 6s": {"electrons_per_atom": 2.0, "centre_eV": -4.29, "lower_mark_eV": -5.2, "upper_mark_eV": -0.7}, "Tl 6p": {"electrons_per_atom": 1.0, "centre_eV": null, "lower_mark_eV": null, "upper_mark_eV": -1.3}, "Ag 4d": {"electrons_per_atom": 9.9, "centre_eV": -2.73, "lower_mark_eV": -3.3, "upper_mark_eV": -1.3}, "I 5p": {"electrons_per_atom": 5.4, "centre_eV": -1.84, "lower_mark_eV": -3.4, "upper_mark_eV": -0.7}}, "shares_within_0.3_eV_of_the_valence_band_top_percent": {"I 5p": 71, "Tl 6s": 16, "Ag 4d": 11, "Tl 6p": 2, "the rest": 1}, "shares_within_0.3_eV_of_the_conduction_band_bottom_percent": {"Tl 6p": 56, "I 5p": 9, "the rest": 35}, "shares_of_the_highest_filled_state_percent": {"I 5p": 76, "Tl 6s": 23, "the rest": 1}, "shares_of_the_lowest_empty_state_percent": {"Tl 6p": 46, "I 5p": 2, "the rest": 52}}, "ground_state": {"method": "r²SCAN+rVV10", "program": "our DFT code", "energy_above_hull_meV_per_atom": 33, "magnetic_order": "none"}, "notes_on_the_results": {"notes": ["Part of Tl 6p lies far down, among the s bands, which pull its lower mark down to −12.1 eV, and can pull its centre too, which comes out at −3.77 eV, so neither is given as a value."]}, "run_times": {"this_property": ["Our DFT code, r²SCAN+rVV10 single point with density of states (16 atoms, 4×4×4 k-mesh, 8×8×8 k-mesh for the density of states): 31 s on 16 vCPUs (AMD EPYC)."]}}